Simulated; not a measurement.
{"formula": "Cs2Ce2SeS3", "space_group": "P3m1", "property": "orbital make-up of the electronic states", "method": {"name": "r²SCAN+rVV10, with Löwdin's projections of the states", "program": "our DFT code", "known_error": "In our tests on 61 crystals, our DFT code and VASP agreed within 0.05 eV on a centre and 1 point on a share nine times in ten, but another choice of orbitals often changes a share by 10 to 60% of itself, and typically moves a centre by 0.1 eV, or by 0.3 for an early metal's d and 0.7 for a metal's p."}, "notes": ["Our DFT code projects the states on free atoms' orbitals, made orthogonal by Löwdin's method, and our own script averages over energy, so counts and shares are approximate.", "The remaining notes are on the crystal's structure and ground state.", "r²SCAN leaves the 4f electron of trivalent Ce at the Fermi level, which can make an insulator a metal. A partly filled 4f shell has several states in r²SCAN, and a calculation can end in one that is up to 0.1 eV per atom above the lowest.", "Beside the open 4f shell of trivalent Ce, Eu or Yb, the gap in r²SCAN+rVV10 usually opens at the 4f levels, and was 4 to 8 times too narrow in our tests on five oxides.", "r²SCAN+rVV10 can choose the wrong magnetic order, or give one to a crystal that really has none."], "structure": {"cell": {"a": 4.289, "c": 16.176}, "sites": [["Cs", "1a", 0, 0, 0], ["Cs", "1b", "1/3", "2/3", 0.4924], ["Ce", "1c", "2/3", "1/3", 0.246], ["Ce", "1c", "2/3", "1/3", 0.7538], ["Se", "1a", 0, 0, 0.6514], ["S", "1a", 0, 0, 0.3379], ["S", "1b", "1/3", "2/3", 0.1536], ["S", "1b", "1/3", "2/3", 0.8452]], "relaxed_in": "r²SCAN+rVV10", "starting_structure": "a calculated one from the Open Quantum Materials Database"}, "values": {"filled_shells": null, "shares_of_the_band_edges_percent": null}, "ground_state": {"method": "r²SCAN+rVV10", "program": "our DFT code", "energy_above_hull_meV_per_atom": 2, "magnetic_order": "ferrimagnetic"}, "notes_on_the_results": {"notes": ["A run for this analysis departs from the ground state's: a moment differs by 2.00 μB. So one of the two isn't converged, or they are in different states. For that reason its figures, which follow, don't count as the crystal's values. Filled states per atom, of the shells that this analysis covers, with their centre, and in brackets their mean energies around the 10% and the 90% mark: Cs 5p, 6.0 electrons at −9.59 eV (−10.01 to −9.36); Ce 5d, 1.7 electrons at −4.16 eV (−12.50 to −2.60); Ce 4f, 1.2 electrons at −0.31 eV (−2.36 to −0.01); Se 4p, 4.8 electrons at −2.62 eV (−3.59 to −2.05); S 3p, 4.9 electrons at −2.99 eV (−3.77 to −2.24). Energies are from the valence-band top, and states are counted down to −12 eV, or −17 for Cs 5p, Ce 5d, Se 4p and S 3p. A shell may have gaps between its marks, and a little weight in a distant band can pull either one far out. The d shell of Ce is wide enough to take in part of its neighbours' states, so its count can be too high. The highest energy at which Cs 5p holds most of the states is −9.23 eV, and the next band begins 5.00 eV above that.", "A run for this analysis departs from the ground state's: a moment differs by 2.00 μB. So one of the two isn't converged, or they are in different states. For that reason its figures, which follow, don't count as the crystal's values. States within 0.3 eV of the valence-band top: 99% Ce 4f. The highest filled state itself is 100% Ce 4f. States within 0.3 eV of the conduction-band bottom: 82% Ce 4f, 11% Ce 5d, 1% S 3p and 5% in other orbitals. The lowest empty state itself is 65% Ce 5d, 3% S 3p, 2% Se 4p, 1% Ce 4f and 30% in other orbitals. The analysis covers only Ce 5d, Ce 4f, Se 4p and S 3p, so any other shell, such as the s of Cs and Ce, counts among the other orbitals, however large its part.", "The remaining notes are on the crystal's structure and ground state.", "Its opposed Ce moments are equal, as in an antiferromagnet, and it counts as ferrimagnetic only because no symmetry relates their sites."]}, "run_times": {"this_property": ["Our DFT code, r²SCAN+rVV10 single point with density of states, 2 runs (8 atoms, 900-point k-mesh for the density of states, spin-polarised): 1.9 min (192 k-points) and 3.3 min (363 k-points) on 16 vCPUs (Intel Xeon)."]}}